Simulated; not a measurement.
{"formula": "CaPdBi2", "space_group": "P4/nmm", "property": "orbital make-up of the electronic states", "method": {"name": "r²SCAN+rVV10, with Löwdin's projections of the states", "program": "our DFT code", "known_error": "In our tests on 61 crystals, our DFT code and VASP agreed within 0.05 eV on a centre and 1 point on a share nine times in ten, but another choice of orbitals often changes a share by 10 to 60% of itself, and typically moves a centre by 0.1 eV, or by 0.3 for an early metal's d and 0.7 for a metal's p."}, "notes": ["Our DFT code projects the states on free atoms' orbitals, made orthogonal by Löwdin's method, and our own script averages over energy, so counts and shares are approximate.", "A shell's centre is the mean energy of the middle 80% of its filled states, over all its element's atoms, and its marks are the means around their 10% and 90% points. Its count includes its share of the bonds, so a formally empty shell has one too.", "Energies are from the Fermi level, and states are counted down to −12 eV, or −17 for Bi 6s and Bi 6p. A shell may have gaps between its marks, so its centre is a mean and needn't be a level. Weight in a distant band can pull a mark far out, and the centre too.", "Densities of states are of both spins, and are converged to about 5%, except beside narrow peaks and in dips. Those at the Fermi level are averaged over about 0.1 eV, so beside a steep edge they take in its tail.", "The rest of the states lies in shells that aren't named, such as most elements' outer s, or in no orbital, as between the atoms. Most metals' empty p shells aren't projected on, so their neighbours' counts and shares take in part of that weight.", "The empty d shell of Ca is projected on for the shares, and not for the counts.", "The d shell of Ca is wide enough to take in part of the neighbours' states, so its weight at the Fermi level can be too high.", "These states are calculated without spin–orbit coupling, which would split Bi 6p."], "values": {"filled_shells": {"Pd 4d": {"electrons_per_atom": 9.4, "centre_eV": -3.11, "lower_mark_eV": -4.3, "upper_mark_eV": -1.7}, "Bi 6s": {"electrons_per_atom": 1.8, "centre_eV": -10.99, "lower_mark_eV": -12.0, "upper_mark_eV": -6.1}, "Bi 6p": {"electrons_per_atom": 3.6, "centre_eV": -2.64, "lower_mark_eV": -5.0, "upper_mark_eV": -0.5}}, "states_at_the_fermi_level_per_eV_per_atom": 0.43, "mean_states_per_eV_per_atom_in_ranges_from_the_fermi_level": {"−1.5 to 0 eV": 0.58, "−0.3 to 0 eV": 0.48, "0 to 0.3 eV": 0.46, "0 to 1.5 eV": 0.42}, "shares_at_the_fermi_level_percent": {"Bi 6p": 58, "Pd 4d": 17, "Ca 3d": 17, "Bi 6s": 2, "the rest": 5}, "states_at_the_fermi_level_per_eV_per_atom_of_its_element": {"Ca 3d": 0.29, "Pd 4d": 0.29, "Bi 6s": 0.021, "Bi 6p": 0.5}}, "structure": {"origin_choice": 2, "cell": {"a": 4.64, "c": 9.554}, "sites": [["Ca", "2c", 0.25, 0.25, 0.2352], ["Pd", "2a", 0.75, 0.25, 0], ["Bi", "2b", 0.75, 0.25, 0.5], ["Bi", "2c", 0.25, 0.25, 0.8399]], "relaxed_in": "r²SCAN+rVV10", "starting_structure": "a calculated one from the Alexandria database"}, "ground_state": {"method": "r²SCAN+rVV10", "program": "our DFT code", "energy_above_hull_meV_per_atom": 23, "magnetic_order": "none"}, "notes_on_the_results": {"notes": ["Within 1.5 eV of the Fermi level the density of states, per eV and atom and averaged over about 0.1 eV, is highest (0.70) at −1.20 eV. Within 1.5 eV of the Fermi level it is lowest (0.26) at the upper end of that range."]}, "run_times": {"this_property": ["Our DFT code, r²SCAN+rVV10 single point with density of states, 2 runs (8 atoms, 256 k-points, 1,372-point k-mesh for the density of states): 20 to 26 s each on 16 vCPUs (AMD EPYC).", "Of these, the runs added for the analysis of the shells (methods run: r²SCAN+rVV10) used 5.3 vCPU-minutes.", "Of these, the runs added for the analysis of the Fermi level (methods run: r²SCAN+rVV10) used 6.9 vCPU-minutes.", "A calculation may also rest on runs that weren't added for it."]}}